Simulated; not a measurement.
{"formula": "CaLa3Fe4O12", "space_group": "Pm", "property": "orbital make-up of the electronic states", "method": {"name": "r²SCAN+U (U = 2.5 eV on Fe), with Löwdin's projections of the states", "program": "our DFT code", "known_error": "In our tests on eleven compounds of Cr to Ni, VASP's U, which acts on other orbitals than our DFT code's, gave the d states 1 to 9 points more of the valence edge, in one made the lowest empty state another band's, and moved the d states' centre up by up to 0.4 eV and the anion's p down by up to 0.6 in the five where those were compared, while another choice of orbitals often changes a share by 10 to 60% of itself."}, "notes": ["Our DFT code projects the states on free atoms' orbitals, made orthogonal by Löwdin's method, and our own script averages over energy, so counts and shares are approximate.", "A shell's centre is the mean energy of the middle 80% of its filled states, over all its element's atoms, and its marks are the means around their 10% and 90% points. Its count includes its share of the bonds, so a formally empty shell has one too.", "What a shell has below the lowest energy that is counted, as in the 2s bands of N, O and F, is left out, so its count can be short.", "Energies are from the Fermi level, and states are counted down to −12 eV. A shell may have gaps between its marks, so its centre is a mean and needn't be a level. Weight in a distant band can pull a mark far out, and the centre too.", "The U lowers the filled states of the shell that it acts on and raises the empty ones, so these figures depend on its size.", "Densities of states are of both spins, and are converged to about 5%, except beside narrow peaks and in dips. Those at the Fermi level are averaged over about 0.1 eV, so beside a steep edge they take in its tail.", "The rest of the states lies in shells that aren't named, such as most elements' outer s, or in no orbital, as between the atoms. Most metals' empty p shells aren't projected on, so their neighbours' counts and shares take in part of that weight.", "The empty d shell of Ca is projected on for the shares, and not for the counts.", "The d shells of Ca and La are wide enough to take in part of the neighbours' states, so their weight in the filled states and at the Fermi level can be too high.", "The f shell of La is empty in the free atom, so its count is mixed in from other states, and its weight in the filled states and at the Fermi level depends much on the projection.", "The remaining notes are on the crystal's structure and ground state.", "r²SCAN+U can choose the wrong magnetic order, or give one to a crystal that really has none."], "caution": "The crystal's structure or ground state is in some doubt; see the notes after the results.", "structure": {"cell": {"a": 5.494, "b": 7.836, "c": 5.514, "beta": 89.35}, "sites": [["Ca", "1a", 0.0026, 0, -0.0059], ["La", "1a", 0.487, 0, 0.5024], ["La", "1b", 0.4968, 0.5, 0.5621], ["La", "1b", 0.986, 0.5, 0.0605], ["Fe", "2c", 0.4921, 0.2444, 0.0316], ["Fe", "2c", 0.9921, 0.2453, 0.5317], ["O", "1a", 0.5747, 0, 0.0446], ["O", "1a", 0.9208, 0, 0.5572], ["O", "1b", 0.0609, 0.5, 0.5179], ["O", "1b", 0.4218, 0.5, 0.0262], ["O", "2c", 0.2086, 0.2072, 0.2475], ["O", "2c", 0.2768, 0.216, 0.7473], ["O", "2c", 0.7095, 0.2881, 0.3153], ["O", "2c", 0.7706, 0.2912, 0.8115]], "relaxed_in": "r²SCAN+U (U = 2.5 eV on Fe)", "starting_structure": "a calculated one from the Materials Project"}, "values": {"filled_shells": {"La 5d": {"electrons_per_atom": 1.2, "centre_eV": -3.32, "lower_mark_eV": -5.6, "upper_mark_eV": -1.7}, "La 4f": {"electrons_per_atom": 0.2, "centre_eV": -2.41, "lower_mark_eV": -4.7, "upper_mark_eV": -1.3}, "Fe 3d": {"electrons_per_atom": 5.6, "centre_eV": -5.92, "lower_mark_eV": -7.1, "upper_mark_eV": -2.0}, "O 2p": {"electrons_per_atom": 5.0, "centre_eV": -2.83, "lower_mark_eV": -5.5, "upper_mark_eV": -1.2}}, "states_at_the_fermi_level_per_eV_per_atom": 0.13, "mean_states_per_eV_per_atom_in_ranges_from_the_fermi_level": {"−1.5 to 0 eV": 0.41, "−0.3 to 0 eV": 0.13, "0 to 0.3 eV": 0.15, "0 to 1.5 eV": 0.033}, "shares_at_the_fermi_level_percent": {"O 2p": 67, "Fe 3d": 27, "La 5d": 1, "La 4f": 1, "the rest": 5}, "states_at_the_fermi_level_per_eV_per_atom_of_its_element": {"Ca 3d": 0.006, "La 5d": 0.007, "La 4f": 0.005, "Fe 3d": 0.18, "O 2p": 0.15}}, "ground_state": {"method": "r²SCAN+U", "program": "our DFT code", "energy_above_hull_meV_per_atom": 10, "magnetic_order": "antiferromagnetic"}, "notes_on_the_results": {"notes": ["Within 1.5 eV of the Fermi level the density of states, per eV and atom and averaged over about 0.1 eV, is highest (1.06) at −1.45 eV. Within 1.5 eV of the Fermi level it is lowest (0.000) at +1.20 eV.", "The remaining notes are on the crystal's structure and ground state.", "The electrons with a U may settle in several states, and this is the lowest that a search found in this cell.", "The ground state's Fermi level lies about 0.4 eV below a gap of about 1.6 eV, with 2 holes between them for every 40 atoms. A functional without exact exchange, or a high symmetry, can spread out a carrier that the real crystal traps.", "The crystal comes out as a metal with its U, which suits insulators: a U favours moments, and an order of charges or orbitals that would open a gap can be missed."]}, "run_times": {"this_property": ["Our DFT code, r²SCAN+U single point with density of states, 2 runs (40 atoms, 5×5×5 k-mesh, 9×9×9 k-mesh for the density of states, spin-polarised): 9.9 to 10 min each on 16 vCPUs (AMD EPYC).", "Of these, the runs added for the analysis of the shells (methods run: r²SCAN+U) used 2.6 vCPU-hours.", "Of these, the runs added for the analysis of the Fermi level (methods run: r²SCAN+U) used 2.8 vCPU-hours.", "A calculation may also rest on runs that weren't added for it."]}}